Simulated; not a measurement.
{"material": "amorphous Nb₇₈Ta₁₅Ti₇ oxide", "nominal_atomic_percent": {"Nb": 22.51, "O": 71.14, "Ta": 4.33, "Ti": 2.02}, "how_its_cells_were_made": "The learned potential PET-MAD-S 1.6 cooled 6 melts of about 98 atoms (starting temperature 3200 to 3800 K) at 70 to 84 K/ps, with its pressure corrected to DFT's, to 45% of their starting temperature, and then to 300 K in a few ps. VASP, in r²SCAN+rVV10 without spin, then relaxed each glass's atoms and volume at 0 K. Springs kept the hot anions from pairing. So fast a quench leaves more disorder than a real glass has, and the composition may really crystallise or unmix.", "cell": "Number 3 of 6. One cell's values scatter about the glass's.", "atoms_in_the_cell": {"Nb": 23, "O": 74, "Ta": 5, "Ti": 2}, "structure": {"method": "A learned potential's quench, last relaxed in r²SCAN+rVV10 by our DFT code.", "cubic_cell_side_angstrom": 11.284, "positions_angstrom": {"Nb": [[0.18, 6.25, 0.65], [2.61, 11.24, 0.81], [2.77, 6.85, 5.05], [8.94, 4.67, 10.01], [5.99, 9.69, 7.95], [7.84, 3.47, 2.6], [1.22, 3.85, 6.13], [4.56, 0.81, 6.85], [9.68, 6.28, 7.35], [3.8, 7.01, 8.7], [4.71, 4.94, 2.87], [2.74, 2.25, 9.12], [0.6, 0.56, 7.52], [5.6, 3.84, 9.01], [7.99, 6.38, 1.57], [6.63, 0.51, 10.12], [6.4, 0.3, 2.05], [7.92, 8.05, 5.4], [8.38, 0.24, 6.9], [9.58, 10.56, 3.51], [0.43, 8.57, 9.18], [3.44, 2.1, 3.45], [10.03, 10.75, 0.11]], "O": [[8.09, 0.34, 2.97], [6.42, 7.3, 1.01], [9.28, 10.96, 5.38], [0.68, 1.67, 9.17], [0.09, 5.2, 6.7], [5.2, 0.01, 8.83], [9.82, 7.32, 5.45], [9.57, 2.96, 9.8], [6.89, 2.28, 1.66], [2.69, 8.8, 4.46], [3.41, 7.19, 6.72], [6.33, 4.01, 7.2], [5.49, 0.56, 0.29], [9.89, 6.18, 9.36], [8.15, 4.67, 0.76], [10.68, 4.61, 11.2], [4.11, 3.23, 10.35], [8.8, 4.56, 7.97], [5.05, 0.73, 3.12], [1.16, 10.87, 5.89], [3.29, 1.9, 1.45], [10.5, 1.29, 0.26], [2.1, 3.54, 7.74], [6.71, 2.26, 9.56], [0.87, 2.89, 1.41], [10.08, 0.11, 7.83], [4.01, 6.52, 3.59], [6.62, 5.07, 2.72], [10.85, 7.86, 7.74], [2.44, 0.06, 2.9], [6.18, 9.75, 1.78], [0.34, 2.1, 6.47], [8.75, 2.11, 6.79], [7.65, 10.8, 8.58], [6.2, 9.49, 10.18], [9.09, 5.07, 5.63], [4.31, 7.51, 10.49], [7.28, 9.64, 6.45], [8.92, 6.07, 3.2], [6.6, 7.08, 4.88], [1.72, 2.39, 4.18], [8.16, 0.06, 11.2], [9.64, 3.11, 2.5], [4.58, 10.16, 6.76], [5.43, 7.96, 8.17], [0.03, 6.33, 2.48], [10.19, 9.54, 10.02], [8.46, 9.0, 3.84], [2.93, 3.99, 2.67], [2.62, 4.9, 5.36], [4.52, 4.84, 1.0], [2.85, 0.8, 10.44], [11.28, 9.46, 3.69], [6.44, 0.89, 6.57], [4.89, 3.32, 3.89], [1.71, 3.41, 10.41], [8.11, 7.21, 7.28], [9.41, 6.95, 0.63], [11.24, 4.13, 4.3], [0.92, 10.66, 0.55], [10.89, 0.8, 3.32], [4.27, 5.24, 8.7], [3.8, 1.28, 5.25], [0.94, 6.84, 4.77], [6.95, 4.87, 9.78], [2.02, 7.39, 8.98], [2.65, 0.84, 7.74], [0.59, 7.81, 11.07], [3.67, 9.7, 0.72], [9.71, 9.86, 1.64], [4.48, 2.42, 8.03], [1.91, 5.45, 0.61], [7.59, 3.19, 4.48], [1.15, 10.11, 8.6]], "Ta": [[2.88, 3.79, 0.68], [7.95, 3.71, 6.3], [10.58, 5.94, 4.26], [1.57, 10.23, 4.21], [5.32, 8.72, 0.3]], "Ti": [[0.09, 2.55, 3.02], [11.21, 2.71, 10.74]]}}, "density": {"method": "The volume that VASP's r²SCAN+rVV10 gave after the learned potential's quench.", "known_error": "It was 4% from the measured density (root mean square) in 45 oxide glasses and dense films.", "g_per_cm3": 4.99}, "thermal_conductivity": {"method": "Calculated by the harmonic theory of Allen and Feldman, in r²SCAN+rVV10 without spin, by our plane-wave PAW DFT code. That relaxed the cell's atoms again at its volume, to 0.003 eV/Å, and found its force constants by perturbation theory, at 500 eV and Γ. They were interpolated to 4×4×4 wavevectors, with the long-ranged forces of the Born charges. A mode's diffusivity sums its couplings to the others by the heat flux, and we gave that sum's delta function a Gaussian's standard deviation of 1.1 meV, which is four spacings of the lower half of the modes. The modes have Bose–Einstein statistics, and the structure is frozen at every temperature. Anharmonicity, the long free paths of sound waves, any electrons' heat and a film's interfaces are left out.", "known_error": "It usually reads low, and it failed its check on films. For about 55 bulk oxide glasses at room temperature, it gave a median 0.8 of the measured value, and 0.65 to 1.1 for eight in ten. About a quarter of those were measured as diffusivities, which we multiplied by our own heat capacities. For 19 oxide and nitride films the median was 0.8 too, but that range was 0.5 to 1.6, and it predicted the changes between one laboratory's films no better than assuming none. In–Zn and In–Ga–Zn oxides read 0.45 to 0.75, and no oxide of Hf or Zr could be checked. Other temperatures are nearly unchecked, and the cold values can be much lower still, as Si₃N₄'s was at 100 K.", "at_300_k_w_per_m_k": 0.779, "along_x_y_and_z_at_300_k_w_per_m_k": [0.796, 0.705, 0.836], "by_temperature_w_per_m_k": {"100 K": 0.403, "150 K": 0.55, "200 K": 0.652, "250 K": 0.726, "300 K": 0.779, "400 K": 0.848, "500 K": 0.887, "600 K": 0.912}}, "dielectric_response": {"method": "Perturbation theory in r²SCAN+rVV10 by our DFT code, on a shifted 2×2×2 mesh, with the ions' part from the harmonic modes at Γ. One soft mode can dominate that part in a cell.", "known_error": "These weren't themselves checked against measurements. In 356 oxide cells both constants were a median 2% above those of a method in VASP, whose static constant erred by about 25% against measured oxides. That one was 1.6 to 1.8 times too high for five of nine films with much La or Zr, and only 0.4 to 0.6 of the four highest measured constants, those of Nb₂O₅, SrTa₂O₆, LaLuO₃ and a bismuth borate.", "electronic_dielectric_constant": 4.76, "static_dielectric_constant": 26.7, "mean_born_charges_e": {"Nb": 6.43, "O": -2.57, "Ta": 6.42, "Ti": 5.16}}, "run_times": ["r²SCAN+rVV10 relaxation, perturbation theory with a field and Allen–Feldman sums in our DFT code (104 atoms): 646 s on 16 vCPUs (AMD EPYC)."]}